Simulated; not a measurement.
{"formula": "Sc5Ni4Cu", "space_group": "P4/mmm", "property": "optical response and colour of a metal", "method": {"name": "r²SCAN", "program": "dft", "known_error": "In our tests on 21 metals, its reflectance near 633 nm missed the measured one by 4 percentage points in the median, but by 19 to 28 in copper, TiN and AuAl₂, and in an earlier test by 38 in VN."}, "notes": ["The spectrum is that of independent particles, without local fields or spin–orbit coupling. The free electrons' damping isn't calculated, but taken as 0.1 eV. The transitions between bands are smeared by 0.1 eV, and their lifetimes, which would smooth peaks and dips, are left out.", "A reflectance is a flat surface's at normal incidence, and the colour is that of its mirror reflection in daylight. They and ε are means over polarisations. The film is free-standing and has that mean ε, and the sunlight is AM1.5G. The sphere is far smaller than the wavelength, and a value for a range is a mean over photon energy. The dip is the lowest clear local minimum from 390 to 750 nm, and its place is only rough.", "The lowest plasmon is taken as the first energy at which ε₁ rises through zero with an ε₂ under 2, or under 5 if that zero is sharp. The strongest peak of energy loss can lie far higher. Over 8 eV ε₁ often grazes zero, so the plasmon can be many eV wide, and another zero could have counted. Its energy hasn't been tested against measurement."], "values": {"unscreened_plasma_energy_of_free_electrons_eV": 5.72, "least_unscreened_plasma_energy_over_polarisations_eV": 4.78, "polarisation_of_plasmon_and_onset": "across c", "lowest_plasmon_eV": 13.35, "interband_onset_eV": null, "reflectance_percent": {"450 nm": 35, "550 nm": 31, "633 nm": 39, "650 nm": 42}, "permittivity_at_633_nm": {"ε1": -1.1, "ε2": 6.0}, "dip_in_reflectance": {"wavelength_nm": 560, "reflectance_percent": 31}, "interband_ε2": {"0.5 eV": 24, "0.75 eV": 18, "1 eV": 16, "1.25 eV": 8.3, "1.5 eV": 6.0, "2 eV": 5.7, "3 eV": 11, "5 eV": 9.3}, "plasmonic_quality_−ε1/ε2_at_633_nm": 0.18, "colour_CIELAB": {"L*": 64, "a*": 6, "b*": -3, "C*": 6}, "sunlight_absorbed_by_an_opaque_piece_percent": 40, "daylight_through_a_10_nm_film_percent": 51, "width_of_hyperbolic_range_eV": 0.0, "absorption_of_a_small_sphere_in_water_um2_per_um3": {"400 to 700 nm": 22, "700 to 1350 nm": 9.0}, "mean_interband_ε2_from_800_to_2500_nm": 13}, "structure": {"cell": {"a": 3.168, "c": 15.792}, "sites": [["Sc", "1a", 0, 0, 0], ["Sc", "2g", 0, 0, 0.1972], ["Sc", "2g", 0, 0, 0.3945], ["Ni", "2h", 0.5, 0.5, 0.0982], ["Ni", "2h", 0.5, 0.5, 0.2956], ["Cu", "1d", 0.5, 0.5, 0.5]], "relaxed_in": "r²SCAN", "starting_structure": "a calculated one from the Alexandria database"}, "ground_state": {"method": "r²SCAN", "program": "dft", "energy_above_hull_meV_per_atom": 1, "magnetic_order": "none"}, "notes_on_the_results": {"notes": ["The free electrons' plasma energy is 5.72 eV (6.1 across c and 4.8 along c). The plasmon is given for light polarised across c, where the crystal conducts best. That polarisation's ε₁ first rises through zero at 2.01 eV, but with an ε₂ of 6.2 that is too damped to count as a plasmon. The lowest zero that is sharp, or has little loss, is the plasmon at 13.35 eV.", "Up to 8 eV, the mean ε₂ of the transitions between bands has local peaks of 13 at 3.7 eV and 4.9 at 7.0 eV. For light polarised across c, the ε₂ of the transitions between bands is already over 1 at 0.3 eV, the lowest energy that is looked at, so no onset is given. A clear window, in which it stays under 1 just above the plasmon, is looked for only where the plasmon lies under 5 eV.", "At 633 nm, depending on the polarisation, it reflects 36% across c and 43% along c, a contrast of 7 points.", "Between 0.5 and 5 eV, a small sphere of it in water absorbs with its most prominent peak at 1.84 eV, where its cross-section for each volume is 33 μm² per μm³ and ε is −2.6 + 5.6i for the polarisation that absorbs most. By 5 eV that cross-section has risen further, to 57. The sphere's plasmon needs ε₁ near −3.5 and a small ε₂.", "From 3.97 eV to 4.23 eV, ε₁ is negative for one polarisation and positive for another, and that is the widest of several such stretches. But to count as hyperbolic it has to be larger in size than ε₂ in both, and no such range is 0.05 eV wide. Within that stretch it comes nearest at 4.09 eV, where ε is 0.67 + 12i across c and −0.60 + 12i along c."]}, "run_times": {"this_property": ["r²SCAN single point with independent-particle optics (10 atoms, 392 k-points, 171 bands, k·p interpolation between the k-points): 2.4 min on 4 vCPUs (AMD EPYC)."]}}